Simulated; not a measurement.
{"formula": "Mg2Au2SbAs", "space_group": "Pm", "property": "Bader charges", "method": {"name": "r²SCAN, with Bader's analysis of the density", "program": "our DFT code", "known_error": "In our tests on over 100 crystals, our DFT code's and VASP's mean charges of an element differed by 0.01 e in the median, and by about 0.3 e at most, in perchlorates, where our DFT code's match a calculation with all the electrons."}, "notes": ["Sites are numbered by element in the order of the structure's list, and are given only where an element's atoms differ by 0.05 e or more.", "A Bader charge is not an oxidation state: in a salt it's usually smaller, and in an alloy it also counts how the atoms share the space.", "Our own script averages the atoms' charges, and gives any maximum of the density on a bond between two like atoms of a non-metal or metalloid to those atoms.", "Electrons between the atoms, as in an electride, count as an atom's unless the density has a maximum there.", "The values leave out spin–orbit coupling."], "values": {"mean_charges_e": {"Mg": 1.65, "Au": -1.29, "Sb": -0.21, "As": -0.5}, "charges_of_unlike_sites_e": {"Au1": -1.24, "Au2": -1.29, "Au3": -1.4, "Au4": -1.24, "Au5": -1.34, "Au6": -1.28, "Au7": -1.29, "Au8": -1.25, "Sb1": -0.22, "Sb2": -0.23, "Sb3": -0.22, "Sb4": -0.17}, "mean_basin_volumes_Å3": {"Mg": 6.4, "Au": 29.4, "Sb": 30.3, "As": 26.4}}, "structure": {"cell": {"a": 10.999, "b": 4.507, "c": 10.995, "beta": 109.72}, "sites": [["Mg", "1a", 0, 0, 0], ["Mg", "1a", 0.2407, 0, 0.752], ["Mg", "1a", 0.4919, 0, 0.506], ["Mg", "1a", 0.7526, 0, 0.2675], ["Mg", "1b", 0.1231, 0.5, 0.3878], ["Mg", "1b", 0.3777, 0.5, 0.1335], ["Mg", "1b", 0.6128, 0.5, 0.874], ["Mg", "1b", 0.8728, 0.5, 0.6309], ["Au", "1a", 0.2444, 0, 0.5083], ["Au", "1a", 0.505, 0, 0.2623], ["Au", "1a", 0.7455, 0, 0.0063], ["Au", "1a", 0.9962, 0, 0.7533], ["Au", "1b", 0.1241, 0.5, 0.1259], ["Au", "1b", 0.3629, 0.5, 0.8757], ["Au", "1b", 0.6145, 0.5, 0.6243], ["Au", "1b", 0.8758, 0.5, 0.3876], ["Sb", "1a", 0.2489, 0, 0.2562], ["Sb", "1a", 0.4933, 0, 0.0046], ["Sb", "1a", 0.743, 0, 0.7526], ["Sb", "1b", 0.8731, 0.5, 0.1325], ["As", "1a", 0.9978, 0, 0.5091], ["As", "1b", 0.1188, 0.5, 0.8763], ["As", "1b", 0.3668, 0.5, 0.6292], ["As", "1b", 0.6253, 0.5, 0.3834]], "relaxed_in": "r²SCAN", "starting_structure": "a calculated one from the Open Quantum Materials Database"}, "ground_state": {"method": "r²SCAN", "program": "our DFT code", "energy_above_hull_meV_per_atom": 30, "magnetic_order": "none"}, "run_times": {"this_property": ["Our DFT code, r²SCAN single point with Bader charges (24 atoms, 180 k-points): 87 s on 16 vCPUs (Intel Xeon)."]}}